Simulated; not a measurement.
{"formula": "Ca6N3IF2", "space_group": "P-3m1", "property": "electric field gradients and quadrupole couplings", "method": {"name": "r²SCAN", "program": "dft", "known_error": "In our tests on 74 crystals, 83 quadrupole couplings of various elements lay typically 10% from the measured ones, and within 25% four times in five, though small ones can be far off."}, "notes": ["The gradients are for atoms at rest. Vzz is the tensor's principal value of largest size. A coupling is the size of eQVzz/h, for the isotope's tabulated quadrupole moment Q (Stone, IAEA, INDC(NDS)-0833, 2021). A site's number counts its element's sites in the structure's order.", "Spin–orbit coupling is left out, which can move the gradients at and beside I. In our tests it moved some heavy elements' by next to nothing, and Bi's in Bi₂Se₃ by over half.", "The remaining notes are on the crystal's structure and ground state.", "The gap in r²SCAN is typically 20 to 30% too narrow, by our tests.", "With spin–orbit coupling a gap in r²SCAN is usually too narrow, so it needn't be nearer the real one than the gap without."], "structure": {"cell": {"a": 3.63, "c": 18.588}, "sites": [["Ca", "2c", 0, 0, 0.2346], ["Ca", "2d", "1/3", "2/3", 0.0659], ["Ca", "2d", "1/3", "2/3", 0.6336], ["N", "1a", 0, 0, 0], ["N", "2d", "1/3", "2/3", 0.3004], ["I", "1b", 0, 0, 0.5], ["F", "2d", "1/3", "2/3", 0.8498]], "relaxed_in": "r²SCAN", "starting_structure": "a calculated one, made by putting other elements into a structure from the Materials Project or the Crystallography Open Database and relaxing it with the learned potential PET-OMat"}, "values": {"sites": {"Ca1": {"Vzz_1e21_V_per_m2": 3.17, "asymmetry": 0.0, "isotope": "43Ca", "quadrupole_coupling_size_MHz": 3.13, "highest_NQR_line_MHz": 0.67}, "Ca2": {"Vzz_1e21_V_per_m2": 3.21, "asymmetry": 0.0, "isotope": "43Ca", "quadrupole_coupling_size_MHz": 3.17, "highest_NQR_line_MHz": 0.678}, "Ca3": {"Vzz_1e21_V_per_m2": 1.76, "asymmetry": 0.0, "isotope": "43Ca", "quadrupole_coupling_size_MHz": 1.73, "highest_NQR_line_MHz": 0.371}, "N1": {"Vzz_1e21_V_per_m2": 1.32, "asymmetry": 0.0, "isotope": "14N", "quadrupole_coupling_size_MHz": 0.651, "highest_NQR_line_MHz": 0.488}, "N2": {"Vzz_1e21_V_per_m2": 1.32, "asymmetry": 0.0, "isotope": "14N", "quadrupole_coupling_size_MHz": 0.65, "highest_NQR_line_MHz": 0.488}, "I": {"Vzz_1e21_V_per_m2": 31.3, "asymmetry": 0.0, "Vzz_axis": "along c", "isotope": "127I", "quadrupole_coupling_size_MHz": 521, "highest_NQR_line_MHz": 156}, "F": {"Vzz_1e21_V_per_m2": -1.73, "asymmetry": 0.0}}}, "ground_state": {"method": "r²SCAN", "program": "dft", "energy_above_hull_meV_per_atom": 28, "magnetic_order": "none"}, "notes_on_the_results": {"notes": ["By Löwdin's projections, I's p orbital along the axis of Vzz holds 1.71 electrons, and the two across it 1.84 each on average. These counts move charge from anions to cations, so they compare only between sites with like neighbours, and to about 0.03 electron. In our tests an imbalance of under 0.2 electron followed the gradient poorly."]}, "run_times": {"this_property": ["r²SCAN single point with electric field gradients (12 atoms, 200 k-points): 12 s on 4 vCPUs (Intel Xeon).", "r²SCAN single point (12 atoms, 200 k-points): 16 s on 4 vCPUs (Intel Xeon).", "Together these used 1.9 vCPU-minutes."]}}